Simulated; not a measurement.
{"formula": "Sr2LaPaAs4", "space_group": "P2/m", "property": "band gap", "method": {"name": "HSE06, without phonons or spin–orbit coupling, but for the values that name the coupling", "program": "dft", "known_error": "In our three tests on gaps that end in an empty f level, HSE06 without spin–orbit coupling lay 0 to 1.1 eV above the measured optical gap."}, "notes": ["The change that spin–orbit coupling makes to the gap is from HSE06 made self-consistent with it.", "Coordinates of k are in the reciprocal axes of the conventional cell.", "The remaining notes are on the crystal's structure and ground state.", "Few compounds of Pa have been made, so a missing competing phase is likelier than usual."], "values": {"band_gap_eV": 0.67, "gap_type": "indirect", "valence_top_at": "zone-boundary point k = (0.5, 0, −0.5)", "conduction_bottom_at": "Γ", "least_direct_gap_eV": 0.76, "least_direct_gap_at": "Γ", "band_gap_with_spin_orbit_eV": 0.64, "gap_type_with_spin_orbit": "indirect, but nearly direct", "least_direct_gap_with_spin_orbit_eV": 0.67}, "structure": {"cell": {"a": 7.496, "b": 4.331, "c": 7.526, "beta": 109.23}, "sites": [["Sr", "1a", 0, 0, 0], ["Sr", "1e", 0.5, 0.5, 0], ["La", "1f", 0, 0.5, 0.5], ["Pa", "1g", 0.5, 0, 0.5], ["As", "2m", 0.2614, 0, 0.7252], ["As", "2n", 0.2749, 0.5, 0.2801]], "relaxed_in": "r²SCAN+rVV10", "starting_structure": "a calculated one from the Alexandria database"}, "ground_state": {"method": "r²SCAN+rVV10", "program": "dft", "energy_above_hull_meV_per_atom": 17, "band_gap_eV": 0.56, "band_gap_with_spin_orbit_eV": 0.52, "magnetic_order": "none"}, "notes_on_the_results": {"notes": ["The coupling changes the ground state's gap by at most a third, and on average narrows its direct gaps by under a third of the least one, so the bands are taken not to be inverted by it."]}, "run_times": {"this_property": ["HSE06 single point with band energies, 3 runs (8 atoms): from 28 s (16 k-points, bands at 1 k-point) to 2.5 min (72 k-points, bands at 5 k-points) on 16 vCPUs (Intel Xeon), summing to 4.8 min.", "HSE06+SOC single point with band energies (8 atoms, 45 k-points, bands at 1 k-point): 7.8 min on 16 vCPUs (Intel Xeon).", "Together these used 3.4 vCPU-hours."]}}